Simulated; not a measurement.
{"formula": "LiCe2I6", "space_group": "P-1", "property": "refractive index and optical absorption", "method": {"name": "r²SCAN+rVV10 by independent particles, moved to HSE06's gap, without excitons, local fields, phonons or spin–orbit coupling", "program": "dft", "known_error": "We have no test on magnets, and in our tests on 54 other crystals with direct gaps over 1.2 eV, it missed the refractive index measured below the gap by 3% on average."}, "notes": ["Spin–orbit coupling, which is left out, splits a partly filled f shell, and may change the gap and this spectrum markedly.", "The onsets share the error of HSE06's gap. We have no test on such magnets, and in our tests on 44 magnetic insulators of 3d metals HSE06 missed the measured gap by 0.7 eV on average.", "Coordinates of k are in the reciprocal axes of the conventional cell.", "The remaining notes are on the crystal's structure and ground state.", "r²SCAN leaves the 4f electron of trivalent Ce at the Fermi level, which can make an insulator a metal. A partly filled 4f shell has several states in r²SCAN, and a calculation can end in one that is up to 0.1 eV per atom above the lowest.", "Beside the open 4f shell of trivalent Ce, Eu or Yb, the gap in r²SCAN+rVV10 usually opens at the 4f levels, and was 4 to 8 times too narrow in our tests on five oxides.", "r²SCAN+rVV10 can choose the wrong magnetic order, or give one to a crystal that really has none."], "caution": "Some of these results are doubtful; see the notes after them.", "structure": {"cell": {"a": 8.483, "b": 8.705, "c": 11.292, "alpha": 112.44, "beta": 95.59, "gamma": 105.09}, "sites": [["Li", "2i", 0.0043, 0.2523, 0.0052], ["Ce", "2i", 0.3209, 0.753, 0.3112], ["Ce", "2i", 0.3221, 0.2222, 0.3163], ["I", "2i", 0.0271, 0.9078, 0.3037], ["I", "2i", 0.0512, 0.4153, 0.3065], ["I", "2i", 0.2586, 0.5728, 0.0103], ["I", "2i", 0.2604, 0.0714, 0.0145], ["I", "2i", 0.365, 0.9058, 0.6312], ["I", "2i", 0.387, 0.4151, 0.6398]], "relaxed_in": "r²SCAN+rVV10", "starting_structure": "a calculated one from the Alexandria database"}, "values": {"refractive_index_at_long_wavelengths": 2.29, "electronic_permittivity": 5.24, "refractive_index_at_589_nm": 1.99, "refractive_index_at_589_nm_by_polarisation": {"at 9° from b": 1.84, "at 23° from a": 2.02, "nearly perpendicular to the ab plane": 2.12}, "birefringence_at_long_wavelengths": 0.522, "birefringence_at_589_nm": 0.274, "abbe_number": null, "onset_of_direct_absorption_at_1_per_μm_eV": 0.95, "onset_above_band_gap_eV": 0.16, "onset_of_direct_absorption_at_10_per_μm_eV": 4.3, "direct_absorption_at_589_nm_per_μm": 3.7, "efficiency_of_an_ideal_solar_cell_0.5_μm_thick_by_direct_absorption_percent": 22.2}, "ground_state": {"method": "r²SCAN+rVV10", "program": "dft", "energy_above_hull_meV_per_atom": 48, "magnetic_order": "ferromagnetic", "kind_of_order_is_decided_in_this_method": false}, "notes_on_the_results": {"notes": ["Every transition is moved up by 0.57 eV, which makes the least direct gap 0.95 eV, as in HSE06. The band gap in HSE06 is 0.79 eV, and without phonons nothing is absorbed between the two.", "The transition across r²SCAN+rVV10's least direct gap, at a point near k = (−0.56, 0.25, 0.17), is weak: its Kane energy 2|p|²/m is 0.01 eV, as a mean over polarisations. That is summed over the 2 transitions within about 0.03 eV of the lowest. No transition at that point up to 3.0 eV higher has a mean Kane energy of 1 eV.", "Some polarisation reaches 1 per μm at 0.95 eV, and at 2.04 eV all of them do, a spread of 1.09 eV. The first polarisation lies at 9° from b and the last nearly perpendicular to the ab plane, 82° apart.", "Up to 8 eV, the mean ε₂, smoothed by 0.1 eV, has 5 peaks, of which the lowest in energy and the most prominent are 2.8 at 1.1 eV, 1.0 at 2.7 eV, 4.1 at 5.2 eV and 7.0 at 7.1 eV.", "Light of 589 nm lies above the direct gap, so the index there is the real part of a complex one, which we haven't tested and which can change fast with the wavelength. The mean index rises by 0.1494 from 656 to 486 nm, for an Abbe number of 6.7, which doesn't count, since the crystal absorbs at or near those wavelengths.", "Sunlight (AM1.5G) offers 55.1 mA/cm² above the band gap of 0.79 eV, of which a film 500 nm thick on a mirror, with no reflection at its front, absorbs 47.9 by direct transitions. With only the radiative loss of a perfect absorber with that gap, a film's efficiency would be 22.2%. That is as uncertain as the absorption near the edge.", "The shift exceeds the gap that it corrects, so the strength of the absorption near the edge is uncertain. Where that absorption is strong, the index is uncertain too, even at long wavelengths. In a magnet one shift for all transitions is crude, and those within an ion's own shell, which colour many such crystals, are missing. Local fields would lower the index and the absorption most for light polarised perpendicular to its layers. In our tests on four layered semiconductors, that index less the one within the layers was 0.2 to 0.6 too high, so a large birefringence may be half the real one, and a small one many times too small or of the wrong sign. If p, d or f levels of I form a band edge, spin–orbit coupling mixes them, which can brighten a weak or forbidden transition, though not one that parity forbids, and can shrink the spread between polarisations. r²SCAN+rVV10 misplaces the f levels of Ce, so the transitions from or to them are unreliable.", "The remaining notes are on the crystal's structure and ground state.", "The crystal's relaxation began in space group C2/m with 9 atoms in the primitive cell, and didn't keep that symmetry.", "The magnetic order is undecided, since an order that lay near or below parallel spins in rougher runs has no final run on this structure."]}, "run_times": {"this_property": ["HSE06 single point with band energies, with its SCF unconverged, 2 runs (18 atoms, 12 k-points, bands at 7 k-points, spin-polarised): 3.4 to 7.8 min each on 32 vCPUs (Intel Xeon).", "PBEsol+U single point, 2 runs (18 atoms, 6 k-points, spin-polarised): 2.0 to 20 min each on 4 vCPUs (Intel Xeon).", "PBEsol+U search for the lowest filling of the orbitals (18 atoms, 6 k-points, spin-polarised, light settings): 3.5 min on 4 vCPUs (Intel Xeon).", "HSE06 single point with band energies (18 atoms, 12 k-points, bands at 7 k-points, spin-polarised): 26 min on 32 vCPUs (Intel Xeon).", "r²SCAN+rVV10 single point with independent-particle optics, with its SCF unconverged, 4 runs (18 atoms, 60 k-points, spin-polarised): from 9.1 min (1 k-point for the optics, 74 empty bands) to 25 min (169 empty bands) on 16 vCPUs (Intel Xeon), summing to 62 min.", "r²SCAN+rVV10 single point with independent-particle optics, 2 runs (18 atoms, 60 k-points, spin-polarised): 17 min (1 k-point for the optics, 74 empty bands) and 69 min (169 empty bands, k·p interpolation between the k-points) on 32 vCPUs (Intel Xeon).", "Together these used 84 vCPU-hours."]}}